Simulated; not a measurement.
{"formula": "CrN", "space_group": "Fm-3m", "property": "the electronic and static permittivities, Born charges and optical vibrations at Γ", "method": {"name": "the dielectric response, starting from the crystal as relaxed in PBE0", "program": "our DFT code", "as_run": ["Our DFT code calculated the response to a field and the vibrations at Γ by perturbation theory in PBE0, for the relaxed crystal, in its magnetic order and averaged over that order's domains. The force constants come from a coarser k-mesh than usual, on which soft polar vibrations come out too soft."], "in_general": "Perturbation theory gives the electronic permittivity and, except in most magnets, the Born charges. Where it can't take the ground state's functional, another stands in. Harmonic vibrations give the ions' part. Against measurements, r²SCAN's electronic permittivity was typically 5% off (HSE06's 2%), at worst 31% high or 66% low, and the top frequency 3%. Across 120 crystals, r²SCAN's static permittivity was typically 4% off below 20, and 21% above. Our DFT code gives the electrons' response and force constants. A repeat uses VASP. Our own scripts take slopes where runs give only forces or Berry phases, impose symmetry and sum rules, find the modes, and apply Gonze and Lee's formulas."}, "caution": "Some of these results are doubtful; see the notes after them.", "structure": {"cell": {"a": 4.141}, "sites": [["Cr", "4a", 0, 0, 0], ["N", "4b", 0.5, 0.5, 0.5]], "relaxed_in": "PBE0", "starting_structure": "a measured one from the Crystallography Open Database"}, "values": {"electronic_permittivity": null, "static_permittivity": null, "refractive_index": null, "birefringence": null, "lowest_optical_vibration_at_Γ_in_cm⁻¹": null, "highest_vibration_at_Γ_without_the_longitudinal_shift_in_cm⁻¹": null, "highest_vibration_at_Γ_with_the_longitudinal_shift_in_cm⁻¹": null}, "notes_on_the_results": {"notes": ["Our DFT code calculated the response to a field and the vibrations at Γ by perturbation theory in PBE0, for the relaxed crystal, in its magnetic order and averaged over that order's domains. The force constants come from a coarser k-mesh than usual, on which soft polar vibrations come out too soft.", "This tool's values are printed only as calculated, and are too unsure to count as results. The response to a field didn't converge with the k-points of our usual mesh, nor with those of a finer one.", "Electronic permittivity ε∞, with the ions held: 11.51. Well below the gap and above the vibrations, the mean gives a refractive index of 3.393.", "Born charges in e, as means over directions: Cr +3.88, N −3.88.", "Static permittivity, with the ions free and the cell held: 33.3. The ions' part comes from the vibration at 417 cm⁻¹, whose kinetic energy is 79% N and 21% Cr.", "Optical vibrations at Γ, without the longitudinal shift, in cm⁻¹: 417* (×3). Those marked * are infrared-active. With the field that a long polar wave brings, the highest frequency in any direction is 709 cm⁻¹."], "on_the_method": {"caveats": ["This tool's values are printed only as calculated, and are too unsure to count as results."]}}, "run_times": {"this_calculation": ["Our DFT code, PBE0 DFPT Γ-point phonons with their ground state (8 atoms, 64 k-points, spin-polarised): 4.3 min on 16 vCPUs (Intel Xeon).", "Our DFT code, PBE0 single point (8 atoms, 108 k-points, spin-polarised): 44 s on 16 vCPUs (AMD EPYC).", "Our DFT code, PBE0 DFPT permittivity and Born charges with their ground state (8 atoms, 108 k-points, spin-polarised): 3.9 min on 16 vCPUs (AMD EPYC).", "Our DFT code, PBE0 DFPT permittivity and Born charges with their ground state (8 atoms, 432 k-points, spin-polarised): 13 min on 32 vCPUs (Intel Xeon).", "Together these used 9.2 vCPU-hours."]}}